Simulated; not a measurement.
{"formula": "Rb2CuAuS2", "space_group": "C2/m", "property": "refractive index and optical absorption", "method": {"name": "r²SCAN+rVV10 by independent particles, moved to HSE06's gap, without excitons, local fields, phonons or spin–orbit coupling", "program": "dft", "known_error": "In our tests on 54 crystals with direct gaps over 1.2 eV, it missed the refractive index measured below the gap by 3% on average, while Abbe numbers were about a quarter too high, and absorption near the edge was often only half the measured."}, "notes": ["If p, d or f levels of Au form a band edge, spin–orbit coupling mixes them, which can shrink the spread between polarisations.", "The onsets share the error of HSE06's gap. In our tests on 80 compounds of Cu or Ag, HSE06 missed the measured gap by 0.35 eV on average, and was usually too narrow.", "The remaining notes are on the crystal's structure and ground state.", "r²SCAN+rVV10 puts Cu's and Ag's filled d levels too high, so such a compound's gap is typically 0.6 to 1.1 eV too narrow, and can close."], "caution": "Some of these results are doubtful; see the notes after them.", "values": {"refractive_index_at_long_wavelengths": 2.13, "electronic_permittivity": 4.54, "refractive_index_at_589_nm": 2.43, "refractive_index_at_589_nm_by_polarisation": {"along b": 1.86, "nearly perpendicular to the bc plane": 2.2, "at 4° from c": 3.07}, "birefringence_at_long_wavelengths": 0.638, "birefringence_at_589_nm": 1.213, "abbe_number": null, "onset_of_direct_absorption_at_1_per_μm_eV": 2.34, "onset_above_band_gap_eV": 0.03, "onset_of_direct_absorption_at_10_per_μm_eV": 2.45, "direct_absorption_at_589_nm_per_μm": 0, "efficiency_of_an_ideal_solar_cell_0.5_μm_thick_by_direct_absorption_percent": 15.5}, "structure": {"cell": {"a": 14.646, "b": 4.841, "c": 5.187, "beta": 91.23}, "sites": [["Rb", "4i", 0.3496, 0, 0.2602], ["Cu", "2a", 0, 0, 0], ["Au", "2c", 0, 0, 0.5], ["S", "4i", 0.1251, 0, 0.226]], "relaxed_in": "r²SCAN+rVV10", "starting_structure": "a calculated one from the Open Quantum Materials Database"}, "ground_state": {"method": "r²SCAN+rVV10", "program": "dft", "energy_above_hull_meV_per_atom": 15, "magnetic_order": "none"}, "notes_on_the_results": {"notes": ["Every transition is moved up by 0.70 eV, which makes the least direct gap 2.34 eV, as in HSE06. The band gap in HSE06 is 2.31 eV, and without phonons nothing is absorbed between the two.", "The transition across r²SCAN+rVV10's least direct gap, at Γ, is allowed: its Kane energy 2|p|²/m is 3.81 eV, as a mean over polarisations.", "Some polarisation reaches 1 per μm at 2.34 eV, and at 3.86 eV all of them do, a spread of 1.53 eV. The first polarisation lies along c and the last along a, 86° apart.", "Up to 9 eV, the mean ε₂, smoothed by 0.1 eV, has peaks of 4.0 at 3.0 eV, 1.6 at 4.1 eV, 5.7 at 5.7 eV and 4.9 at 7.0 eV.", "The mean index rises by 0.3714 from 656 to 486 nm, for an Abbe number of 3.9, which doesn't count, since the crystal absorbs at or near those wavelengths.", "Sunlight (AM1.5G) offers 8.8 mA/cm² above the band gap of 2.31 eV, of which a film 500 nm thick on a mirror, with no reflection at its front, absorbs 8.4. With only the radiative loss of a perfect absorber with that gap, a film's efficiency would be 15.5%.", "Spin–orbit coupling, which is left out, narrows the least direct gap by 0.09 eV, and may move the onsets by as much."]}, "run_times": {"this_property": ["HSE06 single point with band energies (6 atoms, 60 k-points, bands at 2 k-points): 23 s on 16 vCPUs (Intel Xeon).", "r²SCAN+rVV10 single point with independent-particle optics (6 atoms, 100 k-points, 67 bands, k·p interpolation between the k-points): 58 s on 4 vCPUs (Intel Xeon).", "r²SCAN+rVV10 single point with independent-particle optics (6 atoms, 100 k-points, 1 k-point for the optics, 13 empty bands): 35 s on 4 vCPUs (Intel Xeon).", "Together these used 12 vCPU-minutes."]}}